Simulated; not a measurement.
{"formula": "MgHgSe2", "space_group": "P3m1", "property": "point defect", "of": {"defect": "Co on Mg's site"}, "method": {"name": "r²SCAN+rVV10 supercell at one k-point, searched from several starting structures in PBEsol, corrected for its size, and set against HSE06's band edges", "program": "VASP 6.6.1, with our DFT code for the band edges and the permittivity, and pydefect 0.10.1 for the correction", "known_error": "Twenty-nine levels of Ti to Cu, nearly all in tetrahedral semiconductors, were 0.2 eV from measured ones on average, but both in gaps of over 3.5 eV were 0.8 too high; formation energies were 0.5 eV off for Schottky and Frenkel pairs, nearly all in halides, and a like calculation of neutral oxygen vacancies was 0.8 eV off."}, "notes": ["Charges from +3 to −1 were calculated, in a supercell of 48 atoms whose images lie 11.0 Å apart. There, at one mean-value k-point, away from Γ, VASP relaxed 25 defect structures with PBEsol, and then, with r²SCAN+rVV10, the best at each charge that the defect held. A relaxation stops, often at its first step in the second functional, once it is predicted to gain under 4 meV more in the first or 8 meV in the second, and that gain is counted. One that runs out of steps may have up to 50 meV left. The size correction (after Kumagai and Oba) uses a static permittivity of 10.8 to 13.1 by axis.", "Where Co has a partly filled d or f shell, its levels are less sure, since r²SCAN misplaces such a shell.", "The remaining notes are on the crystal's structure and ground state.", "Without spin–orbit coupling, a narrow gap in r²SCAN+rVV10 of a compound of Sb, Te, Hg or Tl can be too wide as well as too narrow."], "caution": "Some of these results are doubtful; see the notes after them.", "values": {"host_band_gap_eV": 1.15, "stable_charges": [0], "transition_levels": [], "formation_energy_with_fermi_level_at_valence_band_top_eV": {"+1": 0.51, "0": 0.24, "-1": 1.97}, "formation_energy_with_fermi_level_in_mid_gap_eV": 0.24, "growth_for_these_energies": {"favours_the_defect": "most", "chemical_potentials_from_elements_at_0_K_eV": {"Co": -0.13, "Mg": -2.44}, "in_equilibrium_with": ["the phases into which the crystal would decompose, in its place", "elemental Hg", "solid HgSe from the Materials Project", "solid MgSe from the Materials Project", "solid Co₃Se₄ from the Materials Project"]}, "unpaired_electrons": {"0": 3}}, "structure": {"cell": {"a": 4.279, "c": 6.94}, "sites": [["Mg", "1a", 0, 0, 0], ["Hg", "1b", "1/3", "2/3", 0.4892], ["Se", "1a", 0, 0, 0.6283], ["Se", "1b", "1/3", "2/3", 0.106]], "relaxed_in": "r²SCAN+rVV10", "starting_structure": "a calculated one from the Open Quantum Materials Database"}, "ground_state": {"method": "r²SCAN+rVV10", "program": "our DFT code", "energy_above_hull_meV_per_atom": 38, "magnetic_order": "none"}, "notes_on_the_results": {"notes": ["Aligned by the mean electrostatic potential, HSE06's valence-band top lies 0.27 eV below r²SCAN+rVV10's, and its conduction-band bottom 0.22 eV above r²SCAN+rVV10's, whose gap is 0.66 eV with the supercell's settings. These values leave out spin–orbit coupling, which narrows the ground state's gap by 0.09 eV. Unless it is said below, a deep level stays put while those edges move, so its depth changes by that edge's shift.", "The defect is neutral at every Fermi level, with no level in the gap. No positive state was found to be stable in the gap (though the crossing (+1/0) lies only 0.26 eV inside the valence band).", "At a charge of 0, with three unpaired electrons and 90% of the atoms' spin on one Co, it has 4 Se at 2.42 to 2.45 Å, where Mg had 4 Se at 2.58 Å.", "These energies put the crystal 38 meV per atom above its competing phases of other formulas, so it is taken as level with them, which narrows the chemical potentials' range or fixes them.", "With the Fermi level at the valence-band top, the formation energy is 1.78 eV at a charge of +3. By these runs that charge is never stable, and in a larger cell the defect may not keep it.", "At a charge of +1, where it isn't stable, the last carriers may be the band's own, which only so small a cell holds near the defect. Only the nearest neighbours are listed, so longer bonds may be left out.", "Another form of this crystal is 3 meV per atom lower, so this one may be unstable to a distortion that this supercell can't hold."]}, "run_times": {"this_property": ["Our DFT code, r²SCAN single point, 2 runs (4 atoms): 5 s (108 k-points) and 10 s (450 k-points) on 4 vCPUs (AMD EPYC).", "Our DFT code, r²SCAN single point with band energies, 2 runs (4 atoms, 243 k-points): 5 s (bands at 4 k-points) and 13 s (bands at 173 k-points) on 4 vCPUs (AMD EPYC).", "Our DFT code, HSE06 single point (4 atoms, 196 k-points): 22 s on 16 vCPUs (AMD EPYC).", "Our DFT code, r²SCAN single point with band energies (4 atoms, 240 k-points, bands at 4 k-points): 7 s on 4 vCPUs (AMD EPYC).", "Our DFT code, r²SCAN DFPT Γ-point phonons, permittivity and Born charges with their ground state (4 atoms, 450 k-points, further k-points of its own for the field's response): 26 s on 16 vCPUs (AMD EPYC).", "pydefect, finite-size charge corrections, 27 runs: 1 to 3 s each on 4 vCPUs, summing to 50 s.", "Its runs, timed or not, include those on the perfect crystal, and any on an element, but not those behind its hull of competing phases."]}}